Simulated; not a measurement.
{"formula": "AgCu2F6", "space_group": "C2/m", "property": "orbital make-up of the electronic states", "method": {"name": "r²SCAN+U (U = 3 eV on Cu), with Löwdin's projections of the states", "program": "our DFT code", "known_error": "In our tests on eleven compounds of Cr to Ni, VASP's U, which acts on other orbitals than our DFT code's, gave the d states 1 to 9 points more of the valence edge, in one made the lowest empty state another band's, and moved the d states' centre up by up to 0.4 eV and the anion's p down by up to 0.6 in the five where those were compared, while another choice of orbitals often changes a share by 10 to 60% of itself."}, "notes": ["Our DFT code projects the states on free atoms' orbitals, made orthogonal by Löwdin's method, and our own script averages over energy, so counts and shares are approximate.", "A shell's centre is the mean energy of the middle 80% of its filled states, over all its element's atoms, and its marks are the means around their 10% and 90% points. Its count includes its share of the bonds, so a formally empty shell has one too.", "What a shell has below the lowest energy that is counted, as in the 2s bands of N, O and F, is left out, so its count can be short.", "Energies are from the valence-band top, and states are counted down to −12 eV. A shell may have gaps between its marks, so its centre is a mean and needn't be a level. Weight in a distant band can pull a mark far out, and the centre too.", "The U lowers the filled states of the shell that it acts on and raises the empty ones, so these figures depend on its size.", "The shares of the highest filled and the lowest empty state are means over any states that are degenerate with them. Those within 0.3 eV can differ, since a flatter band nearby can outweigh that state.", "The rest of the states lies in shells that aren't named, such as most elements' outer s, or in no orbital, as between the atoms. Most metals' empty p shells aren't projected on, so their neighbours' counts and shares take in part of that weight.", "The remaining notes are on the crystal's structure and ground state.", "r²SCAN+U can choose the wrong magnetic order, or give one to a crystal that really has none.", "Where Cu is beyond divalent, the gap and the moments can be false: r²SCAN with a U gave both to LaCuO₃, whose films are paramagnetic metals (Wang et al., arXiv:2504.07369, 2025).", "With a U, an order of the d orbitals can distort a crystal far more than it really does."], "caution": "The crystal's structure or ground state is in some doubt; see the notes after the results.", "values": {"filled_shells": {"Ag 4d": {"electrons_per_atom": 9.3, "centre_eV": -2.08, "lower_mark_eV": -4.7, "upper_mark_eV": -0.5}, "Cu 3d": {"electrons_per_atom": 9.1, "centre_eV": -2.96, "lower_mark_eV": -5.5, "upper_mark_eV": -1.0}, "F 2p": {"electrons_per_atom": 5.7, "centre_eV": -3.26, "lower_mark_eV": -5.4, "upper_mark_eV": -1.1}}, "shares_within_0.3_eV_of_the_valence_band_top_percent": {"F 2p": 42, "Ag 4d": 36, "Cu 3d": 20, "the rest": 3}, "shares_within_0.3_eV_of_the_conduction_band_bottom_percent": {"Ag 4d": 58, "F 2p": 36, "Cu 3d": 4, "the rest": 3}, "shares_of_the_highest_filled_state_percent": {"F 2p": 38, "Ag 4d": 30, "Cu 3d": 29, "the rest": 4}, "shares_of_the_lowest_empty_state_percent": {"Ag 4d": 62, "F 2p": 33, "Cu 3d": 1, "the rest": 4}}, "structure": {"cell": {"a": 5.717, "b": 8.528, "c": 4.704, "beta": 90.84}, "sites": [["Ag", "2a", 0, 0, 0], ["Cu", "4h", 0, 0.3312, 0.5], ["F", "4i", 0.3774, 0, 0.7222], ["F", "8j", 0.1446, 0.1755, 0.2693]], "relaxed_in": "r²SCAN+U (U = 3 eV on Cu)", "starting_structure": "a calculated one from the Alexandria database"}, "ground_state": {"method": "r²SCAN+U", "program": "our DFT code", "energy_above_hull_meV_per_atom": 21, "magnetic_order": "antiferromagnetic"}, "notes_on_the_results": {"notes": ["The remaining notes are on the crystal's structure and ground state.", "The crystal's relaxation began in space group P-31m with 9 atoms in the primitive cell, and didn't keep that symmetry.", "The electrons with a U may settle in several states, and this is the lowest that a search found in this cell.", "The crystal has moments on Ag, which has no U, and in our tests on such compounds the gap in r²SCAN+U was typically a third of HSE06's."]}, "run_times": {"this_property": ["Our DFT code, r²SCAN+U single point with density of states (18 atoms, 90 k-points, 840-point k-mesh for the density of states, spin-polarised): 1.9 min on 16 vCPUs (AMD EPYC)."]}}